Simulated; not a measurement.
{"formula": "YSc4Mg5", "space_group": "P4/mmm", "property": "magnetic ground state among collinear orders", "method": {"name": "r²SCAN", "program": "dft", "known_error": "On metals with no moment on V to Ni or in an f shell in our tests, it told rightly whether a magnet has a net moment or is an antiferromagnet in 4 of 7, gave moments to 7 of 18 that have no magnetic order, and made weak magnets' moments several times too large. Its competing phases and elements may have used any of our builds. Put on one zero, their energies agreed within 0.13 meV per atom in nine of ten, but about one magnetic run in fifty ended in another state."}, "notes": ["The moments are spins alone, and a site's is that within a sphere whose radius is about 0.4 of its atom's shortest bond.", "A label such as Sc1 counts that element's sites, in the structure's order."], "caution": "Some of these results are doubtful; see the notes after them.", "structure": {"cell": {"a": 3.62, "c": 18.453}, "sites": [["Y", "1a", 0, 0, 0], ["Sc", "2g", 0, 0, 0.209], ["Sc", "2g", 0, 0, 0.4032], ["Mg", "1d", 0.5, 0.5, 0.5], ["Mg", "2h", 0.5, 0.5, 0.1126], ["Mg", "2h", 0.5, 0.5, 0.3057]], "relaxed_in": "r²SCAN", "starting_structure": "a calculated one from the Alexandria database"}, "values": {"magnetic_order": "ferrimagnetic", "kind_of_order_is_decided_in_this_method": false, "net_moment_μB_per_formula_unit": 0.31, "magnetisation_T": 0.015, "site_moments_μB": {"Y": 0.04, "Sc1": [0.25, 0.03], "Sc2": [0.11, -0.27]}, "spin_polarisation_at_fermi_level_percent": -2, "list_of_orders": [{"order": "the ground state's order (spins opposed in none of the Sc2–Sc2 pairs at 3.57 Å, none of the Sc1–Sc1 pairs at 3.62 Å, all of the Sc1–Sc2 pairs at 5.09 Å and none of the Sc1–Sc1 pairs at 7.71 Å)", "energy_meV_per_magnetic_atom": -6.8}, {"order": "spins opposed in none of the Sc1–Sc1 pairs at 3.62 Å, all of the Sc1–Sc2 pairs at 5.09 Å and all at 7.16 Å", "energy_meV_per_magnetic_atom": -2.5}, {"order": "parallel spins", "energy_meV_per_magnetic_atom": -0.8}, {"order": "spins opposed in all of the Sc2–Sc2 pairs at 3.57 Å, all of the Sc1–Sc2 pairs at 3.58 Å, none of the Sc1–Sc1 pairs at 3.62 Å, all of the Sc1–Sc2 pairs at 5.09 Å, none at 7.16 Å and all of the Sc1–Sc1 pairs at 7.71 Å", "energy_meV_per_magnetic_atom": -0.3}, {"order": "parallel spins on Sc2 with Sc1 opposed", "energy_meV_per_magnetic_atom": 0}]}, "ground_state": {"method": "r²SCAN", "program": "dft", "energy_above_hull_meV_per_atom": 7}, "notes_on_the_results": {"notes": ["By their coarse meshes of k-points, the list's energies can be several meV off.", "The polarisation is averaged over about 0.1 eV, and is negative since it favours the minority spin.", "The magnetic order is undecided, since the lowest states are too close to rank with confidence. The values are for one of them. Spins are parallel out to 3.62 Å, and opposed in all of the Sc1–Sc2 pairs at 5.09 Å and in all at 6.25 Å. DFT often gives a metal weak moments that the real one lacks, so this one's may not be real.", "This is the lowest state found from 13 collinear starts. The list's distances and energies, per magnetic atom, are from rougher runs with fewer k-points, on the structure relaxed from parallel spins. With the full k-points, and relaxed only where that promised a gain, this state lies 1.9 meV per magnetic atom below the state that is the list's zero. Relaxing this order promised next to no gain, so its structure is the one to which the parallel start relaxed. The list leaves out further states, from +1.0 up. The atoms that count as magnetic here are half of the Sc."]}}